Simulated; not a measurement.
{"formula": "Ca3Mg8Zn3", "space_group": "Immm", "property": "orbital make-up of the electronic states", "method": {"name": "r²SCAN, with Löwdin's projections of the states", "program": "our DFT code", "known_error": "In our tests on 61 crystals, our DFT code and VASP agreed within 0.05 eV on a centre and 1 point on a share nine times in ten, but another choice of orbitals often changes a share by 10 to 60% of itself, and typically moves a centre by 0.1 eV, or by 0.3 for an early metal's d and 0.7 for a metal's p."}, "notes": ["Our DFT code projects the states on free atoms' orbitals, made orthogonal by Löwdin's method, and our own script averages over energy, so counts and shares are approximate.", "A shell's centre is the mean energy of the middle 80% of its filled states, over all its element's atoms, and its marks are the means around their 10% and 90% points. Its count includes its share of the bonds, so a formally empty shell has one too.", "In our tests against measurement (in arXiv:1505.05245 and arXiv:2007.11150), r²SCAN put the d states of Zn and Cd 1.6 to 3.2 eV too high.", "Energies are from the Fermi level, and states are counted down to −17 eV. A shell may have gaps between its marks, so its centre is a mean and needn't be a level. Weight in a distant band can pull a mark far out, and the centre too.", "Densities of states are of both spins, and are converged to about 5%, except beside narrow peaks and in dips. Those at the Fermi level are averaged over about 0.1 eV, so beside a steep edge they take in its tail.", "The empty d shell of Ca is projected on for the shares, and not for the counts.", "The d shell of Ca is wide enough to take in part of the neighbours' states, so its weight at the Fermi level can be too high."], "caution": "Some of these results are doubtful; see the notes after them.", "values": {"filled_shells": {"Zn 3d": {"electrons_per_atom": 10.0, "centre_eV": -7.41, "lower_mark_eV": -7.6, "upper_mark_eV": -7.2}}, "states_at_the_fermi_level_per_eV_per_atom": 0.54, "mean_states_per_eV_per_atom_in_ranges_from_the_fermi_level": {"−1.5 to 0 eV": 0.46, "−0.3 to 0 eV": 0.52, "0 to 0.3 eV": 0.54, "0 to 1.5 eV": 0.49}, "shares_at_the_fermi_level_percent": {"Ca 3d": 32, "the rest": 68}, "states_at_the_fermi_level_per_eV_per_atom_of_its_element": {"Ca 3d": 0.82, "Zn 3d": 0.006}}, "structure": {"cell": {"a": 4.834, "b": 10.836, "c": 12.981}, "sites": [["Ca", "2a", 0, 0, 0], ["Ca", "4i", 0, 0, 0.2957], ["Mg", "8l", 0, 0.2952, 0.1233], ["Mg", "8l", 0, 0.357, 0.3616], ["Zn", "2d", 0.5, 0, 0.5], ["Zn", "4h", 0, 0.1526, 0.5]], "relaxed_in": "r²SCAN", "starting_structure": "a calculated one from the Alexandria database"}, "ground_state": {"method": "r²SCAN", "program": "our DFT code", "energy_above_hull_meV_per_atom": 103, "magnetic_order": "none"}, "notes_on_the_results": {"notes": ["Within 1.5 eV of the Fermi level the density of states, per eV and atom and averaged over about 0.1 eV, is highest (0.56) at +0.70 eV. Within 1.5 eV of the Fermi level it is lowest (0.36) at the lower end of that range.", "The rest of the states lies in shells that aren't named, such as most elements' outer s, or in no orbital, as between the atoms. At the Fermi level it is so large that the named shells are a poor description. Most metals' empty p shells aren't projected on, so their neighbours' counts and shares take in part of that weight."]}, "run_times": {"this_property": ["Our DFT code, r²SCAN single point with density of states, 2 runs (14 atoms, 8×8×8 k-mesh, 15×15×15 k-mesh for the density of states): 57 to 60 s each on 16 vCPUs (AMD EPYC).", "Of these, the runs added for the analysis of the shells (methods run: r²SCAN) used 16 vCPU-minutes.", "Of these, the runs added for the analysis of the Fermi level (methods run: r²SCAN) used 15 vCPU-minutes.", "A calculation may also rest on runs that weren't added for it."]}}